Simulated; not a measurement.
{"formula": "Y2O3", "space_group": "Ia-3", "property": "point defect", "of": {"defect": "C on O's site"}, "method": {"name": "HSE06 supercell at one k-point, with the atoms relaxed from where r²SCAN left them after a search in PBEsol, and corrected for its size, with r²SCAN's changes of energy in a larger supercell of 160 atoms", "program": "VASP 6.6.1, with our DFT code for the band gap and the permittivities, and pydefect 0.10.1 for the correction", "known_error": "Only two deep acceptors' levels were checked, which were 0.06 and 0.13 eV deeper than measured; those tests had no larger supercell and no relaxation in the hybrid."}, "notes": ["The remaining notes are on the crystal's structure and ground state.", "The gap in r²SCAN is typically 20 to 30% too narrow, by our tests."], "caution": "Some of these results are doubtful; see the notes after them.", "structure": {"cell": {"a": 10.61}, "sites": [["Y", "8a", 0, 0, 0], ["Y", "24d", 0.2826, 0, 0.25], ["O", "48e", 0.0983, 0.1408, 0.6299]], "relaxed_in": "r²SCAN", "starting_structure": "a measured one from the Crystallography Open Database"}, "values": {"host_band_gap_eV": 5.65, "stable_charges": [4, 3, 2, 0, -1, -2], "further_charges_may_be_stable": true, "transition_levels": [{"charges": "+4/+3", "above_valence_band_eV": 2.57, "below_conduction_band_eV": 3.08}, {"charges": "+3/+2", "above_valence_band_eV": 2.61, "below_conduction_band_eV": 3.04}, {"charges": "+2/0", "above_valence_band_eV": 3.08, "below_conduction_band_eV": 2.57}, {"charges": "0/-1", "above_valence_band_eV": 3.44, "below_conduction_band_eV": 2.21}, {"charges": "-1/-2", "above_valence_band_eV": 4.17, "below_conduction_band_eV": 1.48}]}, "ground_state": {"method": "r²SCAN", "program": "our DFT code", "energy_above_hull_meV_per_atom": 0, "magnetic_order": "none"}, "notes_on_the_results": {"notes": ["Charges from +4 to −2 were calculated, in a supercell of 80 atoms whose images lie 10.6 Å apart. There, at one mean-value k-point, away from Γ, VASP relaxed 56 defect structures with PBEsol, and then, with r²SCAN, the best at each charge that the defect held. A relaxation stops, often at its first step in the second functional, once it is predicted to gain under 4 meV more in the first or 8 meV in the second, and that gain is counted. One that runs out of steps may have up to 50 meV left. The size correction (after Kumagai and Oba) uses a static permittivity of 12.8.", "VASP then relaxed the perfect cell and seven of the defect's structures in HSE06, on the same lattice. The perfect cell's atoms moved by up to 0.01 Å, which gained 0.01 eV, and the defect's structures were given the same moves beforehand. The valence-band top is the perfect cell's highest level, moved by r²SCAN's step from its k-point to the true top, and the gap of 5.7 eV is HSE06's by our DFT code.", "With r²SCAN, VASP also relaxed the states that are stable or nearly so in a larger supercell, of 160 atoms whose images lie 15.0 Å apart, and corrected them likewise. That changed their energies by +0.15 eV at +4, +0.07 eV at +3, +0.06 eV at +2, −0.03 eV at +1, −0.01 eV at 0, 0.00 eV at −1 and +0.01 eV at −2. HSE06 wasn't run in that cell, and its energies at those charges are given the same changes.", "As the Fermi level rises through the gap, the defect's charge goes from +4 to +3, then +2, then 0, then −1, then −2. (+4/+3) lies 2.57 eV above the valence-band top and 3.08 eV below the conduction-band bottom. (+3/+2) lies 2.61 eV above the valence-band top and 3.04 eV below the conduction-band bottom. (+2/0) lies 3.08 eV above the valence-band top and 2.57 eV below the conduction-band bottom. It takes more than one electron at once, but there the charge +1 lies 0.07 eV higher, so near that a negative U isn't shown. (0/−1) lies 3.44 eV above the valence-band top and 2.21 eV below the conduction-band bottom. (−1/−2) lies 4.17 eV above the valence-band top and 1.48 eV below the conduction-band bottom.", "Counting from the valence-band top, the study from r²SCAN's energies, in the same gap, has (+4/+3) at 2.42 eV; (+3/+2) at 2.42 eV; (+2/0) at 2.97 eV; (0/−1) at 3.42 eV; (−1/−2) at 4.20 eV.", "At a charge of −2, it has 4 Y at 2.22 to 2.31 Å, where O had 4 Y at 2.25 to 2.33 Å. At a charge of −1, with one unpaired electron and 78% of the atoms' spin on one C and one Y, it has 4 Y at 2.29 to 2.34 Å, where O had 4 Y at 2.25 to 2.33 Å. At a charge of 0, with two unpaired electrons and 58% of the atoms' spin on one C, it has 4 Y at 2.33 to 2.51 Å, where O had 4 Y at 2.25 to 2.33 Å. At a charge of +2, with two unpaired electrons and 53% of the atoms' spin on one C, it has 1 O at 1.34 Å and 1 Y at 2.40 Å, where O had 4 Y at 2.25 to 2.33 Å (of which 3 Y are now 2.62 to 3.66 Å away), and lies 1.2 Å off the site, and one O atom has moved 0.7 Å towards the defect's site. At a charge of +3, with one unpaired electron and 57% of the atoms' spin on one C, it has 2 O at 1.41 Å, where O had 4 Y at 2.25 to 2.33 Å (of which 4 Y are now 2.59 to 4.69 Å away), and lies 2.2 Å off the site.", "The defect's own relaxation in HSE06 gained 0.02 eV at +4, 0.03 eV at +3, 0.01 eV at +2, 0.02 eV at +1, 0.00 eV at 0, 0.00 eV at −1 and 0.01 eV at −2.", "The following capture's numbers are only for information, and aren't settled, since one of its two states isn't counted as stable. At a charge of 0 the defect can capture a hole from the valence-band top, which frees 3.01 eV. The atoms then move, by 6.2 amu^½ Å in mass-weighted distance, and give 1.88 eV to phonons, so the emission peaks at 1.13 eV. Of that relaxation, 0.33 eV is the correction for the cell's size, mostly for the ions' polarisation beyond it. The motion and its forces are only those within the cell. By the forces that set off that motion, the phonons' mean energy is 29 meV, and so the Huang–Rhys factor is 65. That makes the band 0.55 eV wide at half its height in the cold, and 0.77 eV at 300 K. The two states' parabolas cross 0.17 eV up, which is the classical barrier to capture without light. Any error in HSE06's gap passes into these energies. This capture is at the level (+1/0), 3.01 eV above the valence-band top and 2.64 eV below the conduction-band bottom. That isn't among the levels above, since the state at a charge of +1 misses being stable by 0.07 eV where it comes nearest. In that state, with one unpaired electron and 54% of the atoms' spin on one C, it has 1 O at 1.45 Å and 1 Y at 2.42 Å, where O had 4 Y at 2.25 to 2.33 Å (of which 3 Y are now 2.54 to 3.91 Å away), and lies 1.5 Å off the site.", "No charge more positive than +4 was calculated, though it may reach one, so a level may be missing. Each charge's spin was chosen in PBEsol, at a k-point that splits degenerate levels, so a higher one may be the true one. At a charge of +3 it has moved so far that it is really an interstitial beside a vacancy. Only the nearest neighbours are listed, so longer bonds may be left out.", "The charge +3 is stable by only 0.02 eV, which is within this method's error, so it may not be stable at all. HSE06 often makes so wide a gap too narrow, by a few tenths of an eV or, in the widest, by over 2 eV, so levels may lie further from one edge or both than is given, and one just inside the true gap may be missed.", "The remaining notes are on the crystal's structure and ground state.", "Only estimates put some other structures of this formula higher, so one may still be lower. They rest partly on a stored DFT result in ABINIT's r²SCAN, shifted by a fit to the scale of our DFT code's r²SCAN, and partly on structures that a learned potential relaxed, and DFT didn't."]}, "run_times": {"this_property": ["Our DFT code, r²SCAN single point (40 atoms, 3×3×3 k-mesh): 11 s on 4 vCPUs (Intel Xeon 6975P-C).", "Our DFT code, HSE06 single point with band energies (40 atoms, 2×2×2 k-mesh, bands at 2 k-points): 1.7 min on 16 vCPUs (AMD EPYC).", "Our DFT code, r²SCAN single point with band energies (40 atoms, 32 k-points, bands at 4 k-points): 79 s on 4 vCPUs (AMD EPYC 7R43).", "Our DFT code, r²SCAN DFPT Γ-point phonons, permittivity and Born charges with their ground state (40 atoms, 3×3×3 k-mesh, further k-points of its own for the field's response): 6 s on one H100 GPU.", "pydefect, finite-size charge corrections, 61 runs: 2 to 4 s each on 4 vCPUs, summing to 2.5 min.", "Its runs, timed or not, include those on the perfect crystal, and the semilocal search for the defect's structures."]}}